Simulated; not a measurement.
{"material": "amorphous SiO₂/largely crystalline HfO₂ with an oxide layer of Zr, at 10.9×10¹⁴ cations/cm²", "family": "thinner and thicker dipole layers between amorphous silica and largely crystalline hafnia", "design": {"dopant": "Zr", "codopant": null, "share": 50, "cations": 12}, "added_cations_1e14_per_cm2": {"Zr": 10.88}, "method": "Learned potentials made this structure. NEP89 quenched the two films, and PET-MAD relaxed them, and then, with every mass set to 25 u, melted the middle of the stack at 5000 K, held it at 3200 K for 4.5 ps, cooled it to 1400 K in 9 ps and then to 100 K, and relaxed it. r²SCAN at 500 eV (PAW, Γ point, dipole correction) then relaxed it for up to 12 steps, towards 0.12 eV/Å. Atoms tagged 0 stayed where the potentials put them, and those tagged 2 moved as one body. The undoped stacks' and crystalline oxides' values were calculated beforehand in the DFT code, with the same PAW files. A threshold shift is the vacuum step of a blank, which is the same stack with a layer of HfO₂, less this stack's. The blank's layer has as many cations as this one. What HSE06 adds to the blank is taken from a blank with eight. No cell was tested for whether bonds still join the silica to the hafnia.", "check_against_measurements": "At this dose the method failed its check. With La, Al and Y, mean shifts from the blank were 0.37 V off, where predicting no shift gives 0.29, though the three came out in the measured order. From the stack with no layer, which wasn't the check's zero, they were 0.20 V off. The measured values were interpolated or scaled from other doses, and the other elements and quantities are unchecked at this one. No measured shift was compared for Zr.", "limits": "There is no silicon channel, gate metal or fixed charge, and the layer was put at the interface by hand. The potentials have no explicit long-range electrostatics. PET-MAD's energies favour large dipoles more than r²SCAN's do, so it probably exaggerates differences between layers. The slab's free faces can set its gap. The melt's height is fixed by an assumed volume for each oxide, which the added thickness mostly repeats.", "note": "This is one small glass. Its step scatters from glass to glass by 0.6 to 1.2 V, depending on the layer, so only the mean of many is a prediction. A state's shares are as the DFT code divides it among the atoms, and another division would give other shares.", "zero_of_the_shifts": "The blank only adds HfO₂ to HfO₂, which should shift nothing, yet its vacuum step lies 0.41 ± 0.05 V from that of the stack with no layer, for an unknown cause. So the zero of these shifts is unsure by about that much, and those from the blank were mostly more negative than the measured ones. This layer's mean shift is negative from the blank and positive from the stack with no layer, so the calculation doesn't show which way it moves a threshold.", "threshold_shift_of_all_cells_V": {"mean": -0.118, "standard_error": 0.066, "cells": 128, "mean_from_the_stack_with_no_layer": 0.292}, "r2SCAN": {"vacuum_step_hafnia_less_silica_eV": -1.082, "slab_gap_eV": 4.074, "highest_filled_state_shares": {"O": 0.95, "Si": 0.0, "Hf": 0.05, "Zr": 0.0}, "lowest_empty_state_shares": {"O": 0.33, "Si": 0.01, "Hf": 0.05, "Zr": 0.62}, "threshold_shift_V": -0.711, "largest_force_left_eV_per_angstrom": 0.42, "dopants": {"Zr": {"effective_coordination_number": 5.28, "oxygen_bond_angstrom": 2.09, "share_of_its_oxygens_on_Si": 0.37, "share_of_its_oxygens_on_Hf": 0.54}}, "Si_O_Si_bridges": 39, "oxygens_on_one_Si": 18, "O_O_bonds": 0}, "structure_from_the_learned_potentials": {"cell_angstrom": [10.5, 10.5, 31.0], "elements": "O O O O O O Si Si Si O O O Si O Si Si Si Si O O O O O Si O O O Si O O Si O O O Si O O O Si O O Si O O O O O Si Si O Si O O O O O Si O O Si O Si O Si Si Si O O Si O O O O Hf Hf O Hf Hf O O Hf O O O Hf O O O O O O O Hf O Hf O O O O O Hf Hf O O O Hf Hf Hf O Hf O Hf O O O Hf O Hf O O O O O Hf O O O O O Hf O O Hf O Hf O O O Hf O O Hf Hf O O Zr O Zr O Zr O O O O Zr Zr O O O Zr O O O O O O O Zr O O O O Zr Zr O O Zr Zr Zr O", "tags": "110011000000110100011000011101011011011011000001000010111000010101010111122221121222212121222121212221222112111121121212212111122212111111112212111111111111111111111111111111111111", "positions_angstrom": [[10.196, 6.408, 12.658], [3.488, 6.935, 11.206], [2.245, 6.961, 6.242], [9.739, 0.756, 5.455], [2.448, 0.179, 11.188], [7.365, 10.258, 10.25], [4.377, 3.445, 7.023], [8.325, 4.834, 6.803], [2.793, 5.748, 7.17], [3.972, 4.904, 6.391], [1.731, 2.239, 9.093], [9.006, 8.667, 5.783], [3.806, 0.869, 11.635], [2.605, 6.549, 13.598], [6.05, 4.673, 9.031], [7.391, 9.206, 11.494], [5.438, 9.182, 6.859], [8.047, 7.608, 6.58], [8.058, 1.578, 7.226], [7.722, 6.448, 12.625], [4.205, 8.562, 12.931], [2.16, 9.079, 7.992], [0.265, 2.458, 7.032], [9.608, 6.411, 8.814], [4.755, 3.789, 8.583], [6.912, 3.945, 10.288], [1.518, 8.552, 12.277], [1.065, 9.935, 11.536], [3.973, 8.956, 6.184], [0.044, 9.212, 15.494], [6.451, 1.424, 7.103], [5.198, 5.154, 17.462], [1.777, 7.759, 16.863], [10.213, 9.863, 7.662], [9.02, 6.968, 11.716], [0.987, 2.9, 11.548], [1.187, 9.284, 5.584], [5.27, 5.829, 9.902], [6.75, 3.74, 11.931], [9.506, 5.06, 7.916], [9.202, 6.149, 10.332], [0.332, 7.784, 16.181], [5.422, 9.258, 8.502], [1.712, 4.614, 7.642], [3.032, 2.526, 6.909], [6.487, 8.022, 6.453], [5.645, 2.652, 6.391], [3.605, 5.892, 9.948], [9.346, 2.083, 6.365], [3.34, 6.514, 8.482], [2.411, 8.58, 6.456], [6.914, 4.845, 7.65], [4.04, 0.971, 13.255], [8.411, 7.38, 8.189], [0.474, 9.53, 10.087], [0.235, 0.397, 12.496], [2.196, 3.04, 10.511], [0.404, 7.352, 8.585], [8.251, 6.157, 5.866], [1.647, 2.975, 7.664], [6.047, 0.08, 6.3], [2.853, 7.738, 12.566], [5.942, 1.275, 8.636], [8.687, 6.273, 17.316], [10.173, 9.781, 6.041], [5.912, 10.433, 9.534], [8.738, 3.546, 5.882], [4.926, 0.137, 10.777], [0.667, 8.96, 8.606], [6.235, 2.363, 12.646], [8.103, 3.909, 12.904], [3.6, 2.445, 11.185], [8.461, 10.068, 17.199], [2.058, 4.396, 24.013], [9.055, 4.39, 24.019], [0.306, 0.255, 23.721], [0.311, 6.98, 25.114], [0.424, 8.563, 21.145], [2.089, 4.339, 21.86], [7.309, 5.505, 23.734], [7.343, 8.216, 21.405], [7.309, 0.256, 23.728], [5.56, 5.836, 25.545], [0.29, 2.977, 23.53], [3.807, 1.727, 25.114], [7.099, 6.449, 20.731], [2.056, 0.587, 25.531], [5.584, 4.328, 21.855], [5.555, 3.024, 25.498], [2.052, 9.367, 21.97], [2.066, 8.28, 25.477], [3.825, 8.229, 23.526], [0.302, 1.728, 25.113], [5.501, 1.925, 21.139], [3.816, 6.982, 25.113], [9.641, 7.556, 17.295], [9.062, 8.277, 25.491], [2.702, 5.021, 16.335], [2.062, 5.84, 25.537], [2.05, 3.026, 25.48], [5.561, 9.642, 24.009], [0.214, 4.71, 21.185], [9.058, 0.582, 25.539], [3.81, 0.256, 23.719], [5.566, 8.278, 25.489], [7.204, 3.123, 21.342], [3.81, 3.337, 21.353], [5.561, 4.391, 24.022], [10.479, 3.996, 14.298], [3.759, 8.409, 21.312], [3.936, 9.729, 19.788], [4.871, 0.909, 19.548], [5.552, 0.582, 25.537], [5.624, 9.216, 21.807], [9.972, 1.447, 17.966], [7.305, 1.728, 25.121], [4.406, 6.704, 20.676], [9.057, 9.641, 24.012], [0.119, 10.245, 19.891], [9.064, 5.834, 25.543], [3.815, 2.977, 23.532], [2.092, 0.018, 17.927], [3.813, 5.504, 23.729], [2.941, 8.64, 18.192], [8.255, 1.801, 20.093], [1.99, 2.631, 17.684], [7.088, 4.006, 19.499], [9.048, 3.025, 25.497], [7.303, 2.975, 23.536], [2.059, 9.646, 24.006], [9.067, 9.228, 21.863], [0.307, 5.502, 23.728], [3.707, 3.737, 17.5], [6.48, 0.107, 18.748], [8.732, 0.062, 19.168], [8.93, 4.189, 21.885], [7.201, 6.694, 17.86], [7.929, 8.743, 19.525], [1.257, 1.552, 19.173], [4.08, 4.181, 19.532], [0.305, 8.227, 23.528], [7.313, 6.982, 25.12], [9.121, 5.404, 13.958], [7.315, 8.226, 23.531], [0.166, 3.298, 19.754], [1.754, 5.173, 14.692], [6.415, 8.009, 10.992], [0.617, 2.173, 13.417], [2.664, 4.614, 10.258], [8.744, 3.204, 18.45], [10.477, 6.621, 20.907], [5.348, 6.676, 14.235], [8.174, 5.843, 15.756], [2.895, 1.801, 20.378], [4.445, 3.048, 13.69], [5.454, 9.652, 14.434], [8.903, 8.564, 11.571], [3.957, 9.854, 15.907], [2.076, 8.0, 19.847], [7.388, 2.425, 14.75], [5.438, 4.681, 12.339], [4.412, 1.794, 17.873], [1.264, 1.266, 15.212], [6.07, 4.07, 14.917], [2.479, 3.535, 13.634], [3.956, 2.684, 15.619], [0.162, 6.468, 15.216], [5.585, 6.778, 12.269], [9.239, 1.532, 14.445], [6.255, 0.905, 15.048], [9.367, 5.049, 18.049], [8.038, 2.788, 16.65], [5.682, 5.697, 19.523], [6.083, 5.958, 15.857], [6.855, 9.631, 12.951], [6.458, 8.436, 15.766], [2.995, 1.011, 16.321], [6.659, 8.816, 17.716], [9.889, 0.494, 16.036], [4.865, 7.939, 18.09]]}, "structure_after_r2SCAN": {"cell_angstrom": [10.5, 10.5, 31.0], "elements": "O O O O O O Si Si Si O O O Si O Si Si Si Si O O O O O Si O O O Si O O Si O O O Si O O O Si O O Si O O O O O Si Si O Si O O O O O Si O O Si O Si O Si Si Si O O Si O O O O Hf Hf O Hf Hf O O Hf O O O Hf O O O O O O O Hf O Hf O O O O O Hf Hf O O O Hf Hf Hf O Hf O Hf O O O Hf O Hf O O O O O Hf O O O O O Hf O O Hf O Hf O O O Hf O O Hf Hf O O Zr O Zr O Zr O O O O Zr Zr O O O Zr O O O O O O O Zr O O O O Zr Zr O O Zr Zr Zr O", "tags": "110011000000110100011000011101011011011011000001000010111000010101010111122221121222212121222121212221222112111121121212212111122212111111112212111111111111111111111111111111111111", "positions_angstrom": [[10.23, 6.273, 12.621], [3.49, 6.866, 11.204], [2.245, 6.961, 6.242], [9.739, 0.756, 5.455], [2.511, 0.05, 11.066], [7.412, 10.193, 10.19], [4.377, 3.445, 7.023], [8.325, 4.834, 6.803], [2.793, 5.748, 7.17], [3.972, 4.904, 6.391], [1.731, 2.239, 9.093], [9.006, 8.667, 5.783], [3.805, 0.803, 11.597], [2.645, 6.528, 13.631], [6.05, 4.673, 9.031], [7.461, 9.081, 11.375], [5.438, 9.182, 6.859], [8.047, 7.608, 6.58], [8.058, 1.578, 7.226], [7.753, 6.36, 12.552], [4.23, 8.513, 12.854], [2.16, 9.079, 7.992], [0.265, 2.458, 7.032], [9.608, 6.411, 8.814], [4.755, 3.789, 8.583], [6.923, 3.924, 10.244], [1.541, 8.472, 12.236], [1.12, 9.861, 11.492], [3.973, 8.956, 6.184], [-0.016, 9.037, 15.305], [6.451, 1.424, 7.103], [5.484, 4.705, 17.4], [1.75, 7.537, 16.574], [10.213, 9.863, 7.662], [9.074, 6.867, 11.691], [0.961, 2.883, 11.511], [1.187, 9.284, 5.584], [5.267, 5.82, 9.883], [6.736, 3.677, 11.872], [9.506, 5.06, 7.916], [9.23, 6.059, 10.306], [0.253, 7.634, 16.032], [5.422, 9.258, 8.502], [1.712, 4.614, 7.642], [3.032, 2.526, 6.909], [6.487, 8.022, 6.453], [5.645, 2.652, 6.391], [3.604, 5.859, 9.933], [9.346, 2.083, 6.365], [3.34, 6.514, 8.482], [2.411, 8.58, 6.456], [6.914, 4.845, 7.65], [3.939, 0.925, 13.214], [8.411, 7.38, 8.189], [0.452, 9.51, 10.076], [0.313, 0.325, 12.447], [2.185, 3.019, 10.5], [0.404, 7.352, 8.585], [8.251, 6.157, 5.866], [1.647, 2.975, 7.664], [6.047, 0.08, 6.3], [2.88, 7.673, 12.546], [5.942, 1.275, 8.636], [8.681, 6.075, 17.196], [10.173, 9.781, 6.041], [5.939, 10.424, 9.525], [8.738, 3.546, 5.882], [5.005, 0.129, 10.802], [0.667, 8.96, 8.606], [6.173, 2.285, 12.514], [8.076, 3.796, 12.849], [3.574, 2.384, 11.152], [8.515, 9.786, 17.018], [2.294, 3.963, 23.726], [9.291, 3.956, 23.732], [0.542, -0.179, 23.434], [0.547, 6.546, 24.827], [0.717, 8.205, 20.814], [2.313, 3.889, 21.595], [7.545, 5.072, 23.447], [7.57, 7.81, 21.164], [7.545, -0.177, 23.441], [5.796, 5.402, 25.258], [0.526, 2.543, 23.243], [4.043, 1.293, 24.827], [7.388, 6.025, 20.546], [2.292, 0.153, 25.244], [5.803, 3.925, 21.539], [5.791, 2.591, 25.212], [2.338, 8.974, 21.671], [2.302, 7.846, 25.19], [4.061, 7.795, 23.239], [0.538, 1.294, 24.826], [5.724, 1.517, 20.839], [4.052, 6.548, 24.826], [9.657, 7.358, 17.218], [9.298, 7.843, 25.204], [2.947, 4.861, 16.198], [2.298, 5.406, 25.25], [2.285, 2.593, 25.193], [5.797, 9.208, 23.722], [0.454, 4.359, 20.954], [9.294, 0.148, 25.252], [4.046, -0.177, 23.432], [5.802, 7.844, 25.202], [7.464, 2.646, 21.114], [4.021, 2.865, 21.118], [5.797, 3.957, 23.735], [10.476, 3.889, 14.293], [4.028, 8.082, 20.888], [4.64, 9.124, 19.124], [5.027, 0.588, 19.216], [5.788, 0.148, 25.25], [5.846, 8.851, 21.525], [10.16, 1.108, 17.754], [7.541, 1.294, 24.834], [4.634, 6.351, 20.371], [9.293, 9.207, 23.725], [0.333, 9.889, 19.633], [9.3, 5.401, 25.256], [4.051, 2.544, 23.246], [2.343, -0.257, 17.764], [4.049, 5.07, 23.442], [3.168, 8.338, 17.658], [8.605, 1.445, 19.953], [2.17, 2.315, 17.506], [7.335, 3.552, 19.298], [9.284, 2.591, 25.21], [7.539, 2.541, 23.249], [2.295, 9.212, 23.719], [9.324, 8.785, 21.562], [0.543, 5.069, 23.441], [3.896, 3.459, 17.298], [6.767, 0.043, 18.533], [8.921, -0.265, 18.944], [9.163, 3.805, 21.617], [7.22, 6.494, 17.812], [7.96, 8.488, 19.312], [1.431, 1.187, 18.967], [4.224, 3.756, 19.347], [0.541, 7.794, 23.241], [7.549, 6.548, 24.834], [9.106, 5.275, 13.91], [7.551, 7.792, 23.244], [0.38, 2.993, 19.493], [1.79, 5.11, 14.671], [6.497, 7.896, 10.832], [0.581, 2.113, 13.353], [2.672, 4.583, 10.247], [8.985, 2.902, 18.248], [10.829, 6.253, 20.566], [5.463, 6.748, 14.158], [8.078, 5.703, 15.668], [3.12, 1.291, 20.155], [4.424, 2.999, 13.575], [5.57, 9.352, 14.384], [8.974, 8.46, 11.494], [4.022, 9.552, 15.84], [2.399, 7.823, 19.471], [7.331, 2.282, 14.63], [5.451, 4.656, 12.278], [4.605, 1.504, 17.577], [1.209, 1.097, 15.1], [5.982, 3.874, 14.814], [2.461, 3.542, 13.569], [3.912, 2.462, 15.442], [0.08, 6.295, 15.12], [5.651, 6.747, 12.186], [9.196, 1.422, 14.201], [6.282, 0.686, 14.888], [9.394, 4.801, 17.827], [8.22, 2.39, 16.481], [5.938, 5.162, 19.454], [5.952, 6.012, 15.93], [6.912, 9.394, 12.855], [6.677, 8.319, 15.728], [3.002, 0.797, 16.079], [6.64, 8.645, 17.676], [9.783, 0.334, 15.81], [4.889, 7.336, 17.3]]}, "run_times": ["melt and quench of 2 cells with the learned potential PET-MAD, 64 runs (180 atoms): 3,702 to 5,894 s each on 4 vCPUs (AMD EPYC, Intel Xeon).", "r²SCAN relaxation, 128 runs (180 atoms): 91 to 1,520 s each on 16 vCPUs (AMD EPYC, Intel Xeon).", "HSE06 single point, 4 runs (180 atoms): 464 to 622 s each on 16 vCPUs (AMD EPYC)."]}